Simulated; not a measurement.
{"formula": "Y4CuAg2Zn", "space_group": "R-3m", "property": "relaxed structure and formation energy", "method": {"name": "r²SCAN", "program": "dft", "known_error": "On alloys and other crystals with few anions or none in our tests, it missed measured formation enthalpies by 0.05 eV per atom and volumes by 1.5% on average. Its competing phases and elements may have used any of our builds. Put on one zero, their energies agreed within 0.13 meV per atom in nine of ten, but about one magnetic run in fifty ended in another state."}, "notes": ["A learned potential took the relaxation's first steps, and DFT finished it. No distortion of lower symmetry was looked for, except any that an order of spins or orbitals brings, so the crystal may be unstable against one.", "The hull is built from a list of measured and predicted phases of these elements, in the same method. Most of those were relaxed by a learned potential and then loosely by DFT, which in a few left the potential's cell as it was.", "In our tests the cohesive energies of 22 transition metals missed by 0.4 eV per atom on average, and a compound carries its elements' errors in proportion.", "The states at the Fermi level are averaged over about 0.1 eV.", "A label such as Y1 counts that element's sites, in the structure's order.", "The formation energy is relative to hcp Y (ferromagnetic in r²SCAN, unlike the real metal; the moments lower that metal by about 40 meV per Y atom), fcc Cu, fcc Ag and hcp Zn.", "Our list of phases has no other structure of this formula, so none was compared."], "values": {"formation_energy_eV_per_atom": -0.302, "energy_above_hull_meV_per_atom": 20, "cohesive_energy_eV_per_atom": 3.75, "band_gap_eV": 0.0, "states_at_fermi_level_per_eV_per_atom": 0.58, "unenhanced_sommerfeld_coefficient_mJ_per_K2_per_mol_of_atoms": 1.37, "density_g_per_cm3": 6.37, "volume_Å3_per_atom": 22.81, "magnetic_order": "none", "dimensions_of_bonding": 3, "is_polar": false, "nearest_neighbours_Å": {"Y–Cu": 3.04, "Y–Ag": 3.06, "Y–Zn": 3.11}, "neighbours": {"Y1": "1 Cu at 3.04 Å, 4 Ag (3 at 3.06 and 1 at 3.09 Å), 3 Zn at 3.11 Å and 6 Y (3 at 3.57 and 3 at 3.64 Å)", "Y2": "3 Cu at 3.08 Å, 4 Ag (1 at 3.11 and 3 at 3.14 Å), 1 Zn at 3.14 Å and 6 Y (3 at 3.52 and 3 at 3.57 Å)", "Cu": "8 Y (2 at 3.04 and 6 at 3.08 Å) and 6 Ag at 3.61 Å", "Ag": "8 Y at 3.06 to 3.14 Å, 3 Zn at 3.54 Å and 3 Cu at 3.61 Å", "Zn": "8 Y (6 at 3.11 and 2 at 3.14 Å) and 6 Ag at 3.54 Å"}, "lowest_mixture_of_other_formulas": [{"formula": "Y3Ag2Zn", "space_group": "P4/mmm", "share_of_atoms": 0.75, "formation_energy_eV_per_atom": -0.349, "structure_is_from": "Alexandria"}, {"formula": "YCu", "space_group": "Pnma", "share_of_atoms": 0.25, "formation_energy_eV_per_atom": -0.242, "structure_is_from": "the Materials Project"}], "energy_above_that_mixture_meV_per_atom": 20}, "structure": {"cell": {"a": 5.055, "c": 24.744}, "sites": [["Y", "6c", 0, 0, 0.1227], ["Y", "6c", 0, 0, 0.3729], ["Cu", "3a", 0, 0, 0], ["Ag", "6c", 0, 0, 0.2473], ["Zn", "3b", 0, 0, 0.5]], "relaxed_in": "r²SCAN", "before_relaxation": {"source": "a calculated one from the Alexandria database", "space_group": "R-3m", "cell": {"a": 5.085, "c": 24.946}, "sites": [["Y", "6c", 0, 0, 0.1227], ["Y", "6c", 0, 0, 0.373], ["Cu", "3a", 0, 0, 0], ["Ag", "6c", 0, 0, 0.2475], ["Zn", "3b", 0, 0, 0.5]]}}, "notes_on_the_results": {"notes": ["No lower state came from starting with parallel spins."]}, "run_times": {"relaxation_and_ground_state": ["The learned potential PET-MAD, first guess at the structure, which DFT may not use (8 atoms): 12 s on 4 vCPUs (AMD EPYC).", "r²SCAN single point, 5 runs (8 atoms): from 8 s (196 k-points, light settings) to 15 s (196 k-points, spin-polarised, light settings) on 4 vCPUs (AMD EPYC), summing to 62 s.", "r²SCAN relaxation, 2 runs (8 atoms): 7 s (242 k-points, 5 steps) and 11 s (500 k-points, 4 steps) on 16 vCPUs (AMD EPYC).", "r²SCAN single point with band energies (8 atoms, 256 k-points, bands at 150 k-points): 7 s on 16 vCPUs (AMD EPYC).", "Together these used 12 vCPU-minutes."]}}